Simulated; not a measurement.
{"formula": "Fr3NaMn2Cl8", "space_group": "P-3m1", "property": "effective masses", "method": {"name": "r²SCAN+U+rVV10 without spin–orbit coupling or phonons, as the bare bands' conductivity masses, averaged over each edge's carriers at 300 K", "program": "The DFT code and BoltzTraP2 26.3.1"}, "notes": ["A carrier's mass is the harmonic mean over directions.", "The distance to the next band is the least at one k-point, among the states within 0.1 eV of the edge.", "Spin–orbit coupling on its heavy atoms can change the masses markedly.", "Spin–orbit coupling splits a degenerate valence top, and can make the holes' density-of-states mass lighter.", "The moments are held in their order, which a real crystal may have lost at 300 K. Another order, even of nearly the same energy, can halve or double a heavy mass.", "Values are capped at 50 mₑ. A heavier mass is only rough, and the interpolation's noise can make it far too light.", "These masses can depend strongly on the U, and with the same U two codes differed by a quarter in one of our tests. Real carriers in such a crystal may hop as small polarons, which are left out.", "The remaining notes are on the crystal's structure and ground state.", "Nearly all the compounds of Fr from which the hull is built are copies of like elements' compounds, so a missing competing phase is likelier than usual.", "In our tests on five chlorides and bromides, the gap in r²SCAN with a U was up to 1.5 eV too narrow.", "r²SCAN+U+rVV10 can choose the wrong magnetic order, or give one to a crystal that really has none."], "caution": "Some of these results are doubtful; see the notes after them.", "structure": {"cell": {"a": 7.346, "c": 9.716}, "sites": [["Fr", "1a", 0, 0, 0], ["Fr", "2d", "1/3", "2/3", 0.372], ["Na", "1b", 0, 0, 0.5], ["Mn", "2d", "1/3", "2/3", 0.7875], ["Cl", "2d", "1/3", "2/3", 0.025], ["Cl", "6i", 0.1647, 0.8353, 0.6826]], "relaxed_in": "r²SCAN+U+rVV10 (U = 1.7 eV on Mn)", "starting_structure": "a guess, made by putting other elements into another crystal's structure, with its cell estimated from like compounds, by learned potentials and a fit to DFT's volumes"}, "values": {"electron_mass_mₑ": 0.48, "electron_masses_by_direction_mₑ": {"in the ab plane": 0.46, "along c": 0.5}, "electron_density_of_states_mass_mₑ": 0.46, "effective_density_of_conduction_states_at_300_K_per_cm3": 7.8e+18, "conduction_bottom_at": "Γ", "distance_to_the_next_conduction_band_of_its_spin_eV": 0.41, "hole_mass_mₑ": 5.3, "hole_masses_by_direction_mₑ": {"in the ab plane": 3.5, "along c": "over 50"}, "hole_density_of_states_mass_mₑ": 9.2, "effective_density_of_valence_states_at_300_K_per_cm3": 7e+20, "valence_top_at": "A", "distance_to_the_next_valence_band_of_its_spin_eV": 0.0}, "ground_state": {"method": "r²SCAN+U+rVV10", "program": "dft", "energy_above_hull_meV_per_atom": 46, "magnetic_order": "antiferromagnetic"}, "notes_on_the_results": {"notes": ["The valence band comes within 0.02 eV of its top at Γ too.", "Holes, whose edge lies at A: 3.52 mₑ in the ab plane and 1700 along c, with a harmonic mean of 5.28. Their band comes within 0.02 eV of that edge at Γ, where the gap counts as direct. Their density-of-states mass, with all bands and valleys, is 9.20 mₑ. Two bands of one spin meet at the edge, to within 5 meV."], "on_the_method": {"known_error": "We have no test on magnets or on bands as narrow as its holes', whose masses depend strongly on the functional and the U, and whose real carriers often hop as small polarons."}}, "run_times": {"this_property": ["r²SCAN+U+rVV10 single point with band energies, 6 runs (14 atoms, 100 k-points, spin-polarised): from 64 s (bands at 1 k-point) to 7.2 min (bands at 320 k-points) on 16 vCPUs, summing to 21 min.", "BoltzTraP2, band interpolation and Boltzmann transport (14 atoms, 8 bands, 187 irreducible k-points): 5 s on 4 vCPUs (AMD EPYC).", "Together these used 5.5 vCPU-hours."]}}